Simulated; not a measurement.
{"formula": "Sr2MgH6", "space_group": "P-3m1", "property": "point defect", "of": {"defect": "Mg vacancy"}, "method": {"name": "r²SCAN supercell at one k-point, searched from several starting structures in PBEsol, corrected for its size, and set against HSE06's band edges", "program": "VASP 6.6.1, with our DFT code for the band edges and the permittivity, and pydefect 0.10.1 for the correction"}, "notes": ["Charges from +2 to −2 were calculated, in a supercell of 54 atoms whose images lie 9.5 Å apart. There, at one mean-value k-point, away from Γ, VASP relaxed 21 defect structures with PBEsol, and then, with r²SCAN, the best at each charge that the defect held. A relaxation stops, often at its first step in the second functional, once it is predicted to gain under 4 meV more in the first or 8 meV in the second, and that gain is counted. One that runs out of steps may have up to 50 meV left. The size correction (after Kumagai and Oba) uses a static permittivity of 11.9 to 17.2 by axis.", "The remaining notes are on the crystal's structure and ground state.", "The gap in r²SCAN is typically 20 to 30% too narrow, by our tests."], "caution": "Some of these results are doubtful; see the notes after them.", "values": {"host_band_gap_eV": 3.72, "stable_charges": [2, 0, -2], "further_charges_may_be_stable": true, "transition_levels": [{"charges": "+2/0", "above_valence_band_eV": 1.52, "below_conduction_band_eV": 2.2}, {"charges": "0/-2", "above_valence_band_eV": 2.29, "below_conduction_band_eV": 1.43}], "formation_energy_with_fermi_level_at_valence_band_top_eV": {"+2": -0.58, "+1": 1.85, "0": 2.46, "-2": 7.03}, "formation_energy_with_fermi_level_in_mid_gap_eV": 2.46, "growth_for_these_energies": {"chemical_potentials_from_elements_at_0_K_eV": {"Mg": 0.0}, "in_equilibrium_with": ["elemental Mg", "solid SrH₂ from the Materials Project", "solid SrMgH₄ from the Materials Project"]}}, "structure": {"cell": {"a": 5.471, "c": 4.187}, "sites": [["Sr", "2d", "1/3", "2/3", 0.2636], ["Mg", "1a", 0, 0, 0], ["H", "6i", 0.1767, 0.8233, 0.7652]], "relaxed_in": "r²SCAN", "starting_structure": "a calculated one from the Materials Project"}, "ground_state": {"method": "r²SCAN", "program": "our DFT code", "energy_above_hull_meV_per_atom": 5, "magnetic_order": "none"}, "notes_on_the_results": {"notes": ["Aligned by the mean electrostatic potential, HSE06's valence-band top lies 0.38 eV below r²SCAN's, and its conduction-band bottom 0.06 eV above r²SCAN's, whose gap is 3.28 eV with the supercell's settings. Unless it is said below, a deep level stays put while those edges move, so its depth changes by that edge's shift.", "The level (+2/0) takes more than one electron at once (negative U), and there the charge +1 lies 0.91 eV higher. The level (0/−2) is where those two charges cross, but the charge −1 may be stable between them, since not every starting structure settled in the search for a distortion that traps its hole. The charge of 0 may not be stable at all, since the state at a charge of −1 may lie lower.", "At a charge of −2, its 6 nearest H (at first 1.94 Å away) move about 0.2 Å outwards. At a charge of 0, one H atom nearby moves 2.0 Å, into the empty site, and then has 1 H at 0.79 Å. At a charge of +2, one H atom nearby moves 2.4 Å, into the empty site, and then has 1 H at 1.10 Å, while 2 other H atoms move 1.7 to 2.3 Å, and two H have formed a bond of 0.77 Å.", "By these energies the crystal can't form from H₂ at 1000 K and 1 bar (−0.71 eV for H), so, of the growths that its competing phases allow, the one that needs the least of that gas is taken, whether or not it is the best. These energies put the crystal 5 meV per atom above its competing phases of other formulas, which is within the functional's error, so it is taken as level with them, which narrows the chemical potentials' range or fixes them.", "At a charge of 0 or above, the vacancy's holes can bond the anions around it in many ways. So further starting structures brought those anions together, or moved one towards the empty site. The most promising new structures, if any, were also relaxed in r²SCAN, and count where it finds them clearly lower. A still lower one isn't ruled out. Not every starting structure settled in the search for a distortion that traps a hole at a charge of −2, so a lower state at a charge of −1 may have been missed.", "These further numbers aren't settled. A state at a charge of −1 isn't counted, since a carrier might trap itself more deeply. If it is counted, then by r²SCAN's own states, at +2, +1, 0, −1 and −2, the metastable (−1/−2) lies 1.37 eV above the valence-band top. At a charge of −1 the search for a trapped hole found one that is bound by 1.29 eV, but only 18% of it lies on its leading atom.", "With the Fermi level less than 0.29 eV above the valence-band top, or less than 0.21 eV below the conduction-band bottom, its energy is below zero, so it would form until it had pushed the Fermi level back.", "Only the nearest neighbours are listed, so longer bonds may be left out. HSE06 often makes so wide a gap too narrow, by a few tenths of an eV or, in the widest, by over 2 eV, so levels may lie further from one edge or both than is given, and one just inside the true gap may be missed. The edges' error also passes into the formation energies of charged states, and of those with a shallow or localised carrier."], "on_the_method": {"known_error": "This sort of defect wasn't checked systematically, but donors' levels deeper than 0.1 eV were 0.4 eV from measured ones on average, and anion vacancies' 0.6 eV; formation energies were 0.5 eV off for Schottky and Frenkel pairs, nearly all in halides, and a like calculation of neutral oxygen vacancies was 0.8 eV off."}}, "run_times": {"this_property": ["Our DFT code, r²SCAN single point (9 atoms, 150 k-points): 7 s on 4 vCPUs (Intel Xeon).", "Our DFT code, HSE06 single point with band energies (9 atoms, 60 k-points, bands at 2 k-points): 7 s on 16 vCPUs (Intel Xeon).", "Our DFT code, r²SCAN single point with band energies (9 atoms, 189 k-points, bands at 4 k-points): 6 s on 4 vCPUs (Intel Xeon).", "Our DFT code, r²SCAN DFPT Γ-point phonons, permittivity and Born charges with their ground state (9 atoms, 150 k-points, further k-points of its own for the field's response): 10 s on 16 vCPUs (AMD EPYC).", "pydefect, finite-size charge corrections, 29 runs: 1 to 3 s each on 4 vCPUs (AMD EPYC), summing to 63 s.", "Its runs, timed or not, include those on the perfect crystal, and any on an element, but not those behind its hull of competing phases."]}}